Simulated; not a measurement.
{"formula": "NiPt2", "space_group": "P-3m1", "property": "orbital make-up of the electronic states", "method": {"name": "r²SCAN, with Löwdin's projections of the states", "program": "our DFT code", "known_error": "In our tests on 61 crystals, our DFT code and VASP agreed within 0.05 eV on a centre and 1 point on a share nine times in ten, but another choice of orbitals often changes a share by 10 to 60% of itself, and typically moves a centre by 0.1 eV, or by 0.3 for an early metal's d and 0.7 for a metal's p."}, "notes": ["Our DFT code projects the states on free atoms' orbitals, made orthogonal by Löwdin's method, and our own script averages over energy, so counts and shares are approximate.", "A shell's centre is the mean energy of the middle 80% of its filled states, over all its element's atoms, and its marks are the means around their 10% and 90% points. Its count includes its share of the bonds, so a formally empty shell has one too.", "Energies are from the Fermi level, and states are counted down to −12 eV. A shell may have gaps between its marks, so its centre is a mean and needn't be a level. Weight in a distant band can pull a mark far out, and the centre too.", "Densities of states are of both spins, and are converged to about 5%, except beside narrow peaks and in dips. Those at the Fermi level are averaged over about 0.1 eV, so beside a steep edge they take in its tail.", "The rest of the states lies in shells that aren't named, such as most elements' outer s, or in no orbital, as between the atoms. Most metals' empty p shells aren't projected on, so their neighbours' counts and shares take in part of that weight.", "These states are calculated without spin–orbit coupling, which would split Pt 5d.", "The remaining notes are on the crystal's structure and ground state.", "r²SCAN can give a metal moments that are too large, or that the real one lacks, and can choose the wrong order."], "structure": {"cell": {"a": 2.737, "c": 6.532}, "sites": [["Ni", "1a", 0, 0, 0], ["Pt", "2d", "1/3", "2/3", 0.3139]], "relaxed_in": "r²SCAN", "starting_structure": "a calculated one from the Alexandria database"}, "values": {"filled_shells": {"Ni 3d": {"electrons_per_atom": 8.6, "centre_eV": -2.61, "lower_mark_eV": -4.8, "upper_mark_eV": -1.0}, "Pt 5d": {"electrons_per_atom": 9.0, "centre_eV": -3.64, "lower_mark_eV": -6.2, "upper_mark_eV": -1.1}}, "states_at_the_fermi_level_per_eV_per_atom": 0.48, "mean_states_per_eV_per_atom_in_ranges_from_the_fermi_level": {"−1.5 to 0 eV": 1.13, "−0.3 to 0 eV": 0.47, "0 to 0.3 eV": 0.64, "0 to 1.5 eV": 0.63}, "shares_at_the_fermi_level_percent": {"Pt 5d": 67, "Ni 3d": 18, "the rest": 15}, "states_at_the_fermi_level_per_eV_per_atom_of_its_element": {"Ni 3d": 0.27, "Pt 5d": 0.49}}, "ground_state": {"method": "r²SCAN", "program": "our DFT code", "energy_above_hull_meV_per_atom": 0, "magnetic_order": "antiferromagnetic"}, "notes_on_the_results": {"notes": ["Within 1.5 eV of the Fermi level the density of states, per eV and atom and averaged over about 0.1 eV, is highest (1.91) at the lower end of that range. Within 1.5 eV of the Fermi level it is lowest (0.29) at the upper end of that range."]}, "run_times": {"this_property": ["Our DFT code, r²SCAN single point with density of states (6 atoms, 675 k-points, 3,645-point k-mesh for the density of states, spin-polarised): 15 s on 16 vCPUs (Intel Xeon)."]}}